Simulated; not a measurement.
{"material": "amorphous Ta₀.₆Ga₀.₄O₂.₁ on Si", "family": "amorphous insulators on silicon, germanium and other cubic channels", "design": {"channel": "Si", "host": "Ta", "guest": "Ga", "share": 0.4, "nitrogen": 0}, "what": "one periodic stack of amorphous Ta₀.₆Ga₀.₄O₂.₁ and Si(001), with two interfaces", "formula": "Ga15Ta23O96Si88", "method": "A stack is periodic, with two abrupt interfaces on Si(001), and has no native oxide, interlayer, hydrogen or fixed charge. The insulator has just enough extra anions to take the electrons of the faces' cut bonds. The insulator was melted and quenched between the faces by the learned potential PET-MAD, with every mass set to 25 u, under restraints that keep the channel whole, its back bonds free of anions, the anions apart and the film unpolarised. Then r²SCAN relaxed it for up to about eight steps at one k-point, with the channel's inner planes held, and lined up the two sides by the potentials at their atoms. The insulator's edges are medians over 6 cells of the glass alone, which PET-MAD quenched and r²SCAN relaxed. They are from PBE0 with 1/ε∞ of exact exchange, in one snapshot of PET-MAD's zero-point and 300 K vibrations. The channel's edges are HSE06's at r²SCAN's lattice, with the valence edge raised as spin–orbit coupling raises r²SCAN's. The code is our DFT code, but for the channel's lattice and spin–orbit shift and the glass's ε∞, which are VASP's.", "check_against_measurements": {"summary": "This method failed its check, against internal photoemission from one group on 12 channels and photoemission from seven groups on silicon. Between channels, a change in the insulator's conduction edge over the channel's valence edge was 0.68 eV off (root mean square), where 0.5 was allowed and predicting no change gives 0.70. A change of insulator was 0.69 eV off for electrons, against 0.64, and 0.87 for holes, against 0.92. Without silica, both were about twice as far off as predicting no change. Against internal photoemission, the conduction edges of insulators other than silica lay 0.5 eV too low on silicon, on average, and 0.5 eV too high on germanium. Barriers for holes were 0.7 eV too high on average, and Al₂O₃'s and HfO₂'s on silicon 0.9 to 2.3 eV too high. Nine of the alloy channels weren't compared, SiGe among them. The channel's gap, which the barrier for electrons subtracts, is unchecked, as are the density, the permittivity and the bonds.", "properties": {}}, "caveats": ["The potential feels no long-range field, and it sets where the ions near the interface end up, and so the interface's dipole. Melting eight pairs again in r²SCAN moved their mean barriers by up to 0.7 eV, and the standard errors leave that out.", "A stack has a gap if r²SCAN gives it over 0.3 eV at its one k-point. The others are averaged in, and the mean is unsound if they are the majority.", "By our own rule, a cell is partly crystallised if its cations' strongest Bragg peak is over half a perfect crystal's. Glassy ones have 0.15 to 0.4 of it, and some lie between.", "The hybrid's gaps of these glasses can miss those of real films by about 2 eV either way. Silica's is 9.9 eV against a measured 8.9 (Afanas'ev and Stesmans, 2000)."], "against_photoemission": "This very pair wasn't compared. In the check's Ta₂O₅ on Si, the barrier for holes is 0.53 eV above one group's measured value. This design may miss by another amount.", "this_stack": {"electron_barrier_ev": 0.394, "hole_barrier_ev": 4.546, "r2scan_gap_at_one_k_point_ev": 0.433}, "mean_of_all_stacks": {"electron_barrier_ev": 0.589, "hole_barrier_ev": 4.351, "percent_with_a_gap": 80.0}, "partly_crystallised": false, "strongest_bragg_peak_of_the_cations": 0.322, "mean_atom_of_the_channel_faces": {"bonds_to_insulator_anions": 2.062, "bonds_to_insulator_cations": 0.0, "bonds_along_the_face": 0.0, "share_with_under_four_bonds": 0.0}, "largest_force_left_ev_angstrom": 0.104, "quench_ps": 14.4, "structure_from_learned_potential": {"lattice_angstrom": [[10.88, 0.0, 0.0], [0.0, 10.88, 0.0], [0.0, 0.0, 32.483]], "sites_fractional": [["Si", 0.0186, 0.0135, 0.4179], ["Si", 0.2356, 0.2116, 0.423], ["Si", 0.971, 0.4626, 0.425], ["Si", 0.2662, 0.7615, 0.4081], ["Si", 0.4667, 0.9653, 0.4198], ["Si", 0.7616, 0.2561, 0.4217], ["Si", 0.5279, 0.516, 0.42], ["Si", 0.737, 0.7211, 0.4207], ["Si", 0.1273, 0.3676, 0.383], ["Si", 0.374, 0.116, 0.3769], ["Si", 0.1223, 0.8771, 0.3728], ["Si", 0.3847, 0.6167, 0.3746], ["Si", 0.6274, 0.3689, 0.3783], ["Si", 0.8737, 0.1227, 0.3779], ["Si", 0.6274, 0.8711, 0.3806], ["Si", 0.879, 0.6135, 0.3795], ["Si", 0.0014, 0.2499, 0.3367], ["Si", 0.2491, 0.0011, 0.3329], ["Si", 0.9959, 0.7449, 0.3356], ["Si", 0.2471, 0.4941, 0.337], ["Si", 0.4983, 0.2478, 0.3364], ["Si", 0.7481, 0.9979, 0.3367], ["Si", 0.5052, 0.7503, 0.3349], ["Si", 0.749, 0.4977, 0.3356], ["Si", 0.125, 0.125, 0.2931], ["Si", 0.375, 0.375, 0.2931], ["Si", 0.125, 0.625, 0.2931], ["Si", 0.375, 0.875, 0.2931], ["Si", 0.625, 0.125, 0.2931], ["Si", 0.875, 0.375, 0.2931], ["Si", 0.625, 0.625, 0.2931], ["Si", 0.875, 0.875, 0.2931], ["Si", 0.0, 0.0, 0.2512], ["Si", 0.25, 0.25, 0.2512], ["Si", 0.0, 0.5, 0.2512], ["Si", 0.25, 0.75, 0.2512], ["Si", 0.5, 0.0, 0.2512], ["Si", 0.75, 0.25, 0.2512], ["Si", 0.5, 0.5, 0.2512], ["Si", 0.75, 0.75, 0.2512], ["Si", 0.125, 0.375, 0.2093], ["Si", 0.375, 0.125, 0.2093], ["Si", 0.125, 0.875, 0.2093], ["Si", 0.375, 0.625, 0.2093], ["Si", 0.625, 0.375, 0.2093], ["Si", 0.875, 0.125, 0.2093], ["Si", 0.625, 0.875, 0.2093], ["Si", 0.875, 0.625, 0.2093], ["Si", 0.0, 0.25, 0.1675], ["Si", 0.25, 0.0, 0.1675], ["Si", 0.0, 0.75, 0.1675], ["Si", 0.25, 0.5, 0.1675], ["Si", 0.5, 0.25, 0.1675], ["Si", 0.75, 0.0, 0.1675], ["Si", 0.5, 0.75, 0.1675], ["Si", 0.75, 0.5, 0.1675], ["Si", 0.125, 0.125, 0.1256], ["Si", 0.375, 0.375, 0.1256], ["Si", 0.125, 0.625, 0.1256], ["Si", 0.375, 0.875, 0.1256], ["Si", 0.625, 0.125, 0.1256], ["Si", 0.875, 0.375, 0.1256], ["Si", 0.625, 0.625, 0.1256], ["Si", 0.875, 0.875, 0.1256], ["Si", 0.9938, 0.004, 0.0812], ["Si", 0.2482, 0.2487, 0.0843], ["Si", 0.9963, 0.5044, 0.0862], ["Si", 0.2467, 0.7532, 0.0871], ["Si", 0.4995, 0.0095, 0.0807], ["Si", 0.7469, 0.2482, 0.0813], ["Si", 0.501, 0.5038, 0.0855], ["Si", 0.7478, 0.7583, 0.0816], ["Si", 0.1202, 0.3774, 0.0468], ["Si", 0.3683, 0.1386, 0.0371], ["Si", 0.1226, 0.8675, 0.044], ["Si", 0.3779, 0.6367, 0.0474], ["Si", 0.6182, 0.3822, 0.0415], ["Si", 0.8647, 0.1221, 0.0355], ["Si", 0.6354, 0.8957, 0.0379], ["Si", 0.8844, 0.6331, 0.0428], ["Si", 0.9752, 0.2858, 0.003], ["Si", 0.2581, 0.9774, 0.0033], ["Si", 0.044, 0.7124, 0.9986], ["Si", 0.2488, 0.5087, 0.0108], ["Si", 0.4557, 0.3085, 0.9982], ["Si", 0.768, 0.9937, 0.9735], ["Si", 0.4747, 0.786, 0.0062], ["Si", 0.7693, 0.4947, 0.0053], ["O", 0.3709, 0.8854, 0.9917], ["O", 0.8776, 0.3983, 0.988], ["O", 0.5194, 0.4855, 0.6563], ["O", 0.115, 0.7172, 0.7229], ["O", 0.8631, 0.3778, 0.5766], ["O", 0.1273, 0.494, 0.5823], ["O", 0.7137, 0.5687, 0.9654], ["Ga", 0.145, 0.6015, 0.4835], ["Ta", 0.0497, 0.9391, 0.9247], ["O", 0.4779, 0.1611, 0.5294], ["Ta", 0.9619, 0.3644, 0.913], ["O", 0.5722, 0.6563, 0.8852], ["Ga", 0.0541, 0.6514, 0.5708], ["O", 0.2241, 0.4913, 0.759], ["O", 0.9887, 0.5465, 0.7546], ["O", 0.1222, 0.1154, 0.4311], ["Ga", 0.7789, 0.5075, 0.5537], ["O", 0.296, 0.2278, 0.468], ["O", 0.6909, 0.1084, 0.9541], ["O", 0.4801, 0.5204, 0.7388], ["Ta", 0.6458, 0.5997, 0.7535], ["Ga", 0.7826, 0.849, 0.7289], ["Ta", 0.4273, 0.4982, 0.5201], ["Ta", 0.7223, 0.9865, 0.6404], ["O", 0.0299, 0.2933, 0.867], ["O", 0.5126, 0.2533, 0.705], ["O", 0.6413, 0.9266, 0.748], ["O", 0.6283, 0.6226, 0.4316], ["O", 0.7067, 0.1943, 0.5458], ["O", 0.0968, 0.1887, 0.7891], ["O", 0.0628, 0.2593, 0.6218], ["O", 0.8726, 0.3322, 0.7906], ["O", 0.5745, 0.6967, 0.7947], ["O", 0.4892, 0.4675, 0.466], ["Ta", 0.5701, 0.0965, 0.7353], ["Ta", 0.8571, 0.2085, 0.5708], ["Ga", 0.9295, 0.1821, 0.7727], ["Ta", 0.1479, 0.548, 0.713], ["Ga", 0.3764, 0.4415, 0.7757], ["O", 0.8795, 0.0542, 0.804], ["O", 0.1937, 0.9937, 0.5243], ["O", 0.4043, 0.3844, 0.5634], ["O", 0.7984, 0.3288, 0.9132], ["O", 0.4632, 0.7152, 0.6319], ["O", 0.5135, 0.1542, 0.8802], ["Ta", 0.1954, 0.3404, 0.5933], ["Ta", 0.5606, 0.5169, 0.85], ["O", 0.9117, 0.0034, 0.9553], ["Ga", 0.308, 0.1373, 0.5152], ["O", 0.6991, 0.1883, 0.7555], ["O", 0.6254, 0.4479, 0.5435], ["O", 0.9681, 0.15, 0.5338], ["O", 0.1792, 0.9733, 0.7467], ["Ta", 0.9753, 0.698, 0.886], ["O", 0.4056, 0.5067, 0.8272], ["Ga", 0.2109, 0.8451, 0.5558], ["O", 0.031, 0.4363, 0.6887], ["O", 0.6659, 0.7365, 0.5539], ["O", 0.2856, 0.0834, 0.8156], ["O", 0.2834, 0.548, 0.6779], ["O", 0.5238, 0.276, 0.9554], ["O", 0.294, 0.2657, 0.8623], ["O", 0.0363, 0.271, 0.9555], ["O", 0.6261, 0.0569, 0.6795], ["Ta", 0.638, 0.2302, 0.9135], ["O", 0.5533, 0.3131, 0.812], ["Ta", 0.8007, 0.9907, 0.8495], ["O", 0.6948, 0.1939, 0.4602], ["O", 0.1334, 0.7166, 0.5237], ["O", 0.1486, 0.6036, 0.9876], ["Ta", 0.1588, 0.1772, 0.8463], ["O", 0.6139, 0.9135, 0.6045], ["Ga", 0.0496, 0.2669, 0.6779], ["O", 0.8113, 0.6802, 0.9006], ["O", 0.9305, 0.8888, 0.542], ["Ta", 0.2496, 0.1362, 0.7513], ["Ta", 0.9878, 0.7159, 0.7725], ["Ga", 0.5576, 0.2866, 0.5598], ["O", 0.8358, 0.1013, 0.6181], ["O", 0.7926, 0.7544, 0.4669], ["O", 0.445, 0.6507, 0.5449], ["O", 0.395, 0.0634, 0.7303], ["O", 0.3476, 0.2732, 0.777], ["O", 0.3792, 0.8774, 0.5649], ["Ta", 0.4406, 0.1879, 0.8286], ["Ta", 0.6651, 0.7041, 0.9327], ["O", 0.3469, 0.412, 0.9877], ["O", 0.2151, 0.2328, 0.5515], ["O", 0.7484, 0.1288, 0.8758], ["O", 0.4943, 0.0168, 0.4648], ["O", 0.1838, 0.6838, 0.4386], ["O", 0.102, 0.0612, 0.8842], ["Ga", 0.8997, 0.4107, 0.7367], ["O", 0.7988, 0.6902, 0.7514], ["O", 0.3855, 0.8576, 0.7928], ["O", 0.9471, 0.6841, 0.8296], ["O", 0.1272, 0.778, 0.5993], ["O", 0.5877, 0.3946, 0.8879], ["O", 0.9694, 0.9623, 0.4616], ["O", 0.6038, 0.6895, 0.7043], ["O", 0.9977, 0.7723, 0.9549], ["O", 0.8638, 0.3604, 0.4359], ["Ta", 0.4765, 0.3229, 0.6549], ["O", 0.7186, 0.8649, 0.9491], ["O", 0.666, 0.8957, 0.8379], ["O", 0.8, 0.8728, 0.673], ["O", 0.6998, 0.958, 0.5132], ["O", 0.1753, 0.9914, 0.961], ["O", 0.574, 0.2496, 0.6157], ["O", 0.9325, 0.87, 0.7547], ["Ga", 0.5536, 0.8677, 0.7966], ["O", 0.009, 0.5313, 0.9051], ["Ta", 0.4464, 0.6331, 0.6843], ["Ta", 0.7876, 0.8177, 0.5209], ["Ga", 0.0254, 0.0027, 0.5123], ["O", 0.8848, 0.6361, 0.5523], ["O", 0.5164, 0.7201, 0.9637], ["O", 0.1163, 0.8034, 0.8925], ["Ga", 0.6095, 0.0957, 0.4958], ["O", 0.5249, 0.0686, 0.7968], ["O", 0.1466, 0.7578, 0.797], ["O", 0.9289, 0.2403, 0.7175], ["O", 0.2687, 0.504, 0.5038], ["O", 0.6862, 0.5021, 0.8093], ["O", 0.1845, 0.2116, 0.7058], ["O", 0.3105, 0.3127, 0.6379], ["O", 0.3636, 0.8581, 0.4291], ["Ga", 0.7021, 0.3379, 0.7837], ["Ta", 0.5076, 0.7792, 0.5807], ["O", 0.3577, 0.7512, 0.7161], ["Ta", 0.2572, 0.8249, 0.7583], ["O", 0.0116, 0.5117, 0.4699], ["O", 0.7313, 0.4451, 0.7347], ["O", 0.9092, 0.8931, 0.8815]]}, "structure_after_r2scan": {"lattice_angstrom": [[10.88, 0.0, 0.0], [0.0, 10.88, 0.0], [0.0, 0.0, 32.483]], "sites_fractional": [["Si", 0.0198, 0.0134, 0.4159], ["Si", 0.2342, 0.2116, 0.4209], ["Si", 0.9701, 0.4618, 0.4235], ["Si", 0.2648, 0.7613, 0.4065], ["Si", 0.4625, 0.9639, 0.4188], ["Si", 0.7621, 0.2562, 0.4195], ["Si", 0.5291, 0.5154, 0.4185], ["Si", 0.7358, 0.7205, 0.4184], ["Si", 0.1268, 0.3678, 0.3826], ["Si", 0.3732, 0.1153, 0.3762], ["Si", 0.1228, 0.8771, 0.3716], ["Si", 0.3837, 0.6151, 0.3748], ["Si", 0.6266, 0.3682, 0.3775], ["Si", 0.8744, 0.122, 0.3772], ["Si", 0.6267, 0.8726, 0.3809], ["Si", 0.8794, 0.6133, 0.3789], ["Si", 0.0016, 0.2497, 0.3361], ["Si", 0.2487, 0.0011, 0.332], ["Si", 0.9957, 0.7449, 0.3349], ["Si", 0.2469, 0.4939, 0.3365], ["Si", 0.4977, 0.2471, 0.3357], ["Si", 0.7478, 0.9977, 0.3362], ["Si", 0.5046, 0.7496, 0.3351], ["Si", 0.7489, 0.4976, 0.3351], ["Si", 0.125, 0.125, 0.2931], ["Si", 0.375, 0.375, 0.2931], ["Si", 0.125, 0.625, 0.2931], ["Si", 0.375, 0.875, 0.2931], ["Si", 0.625, 0.125, 0.2931], ["Si", 0.875, 0.375, 0.2931], ["Si", 0.625, 0.625, 0.2931], ["Si", 0.875, 0.875, 0.2931], ["Si", 0.0, 0.0, 0.2512], ["Si", 0.25, 0.25, 0.2512], ["Si", 0.0, 0.5, 0.2512], ["Si", 0.25, 0.75, 0.2512], ["Si", 0.5, 0.0, 0.2512], ["Si", 0.75, 0.25, 0.2512], ["Si", 0.5, 0.5, 0.2512], ["Si", 0.75, 0.75, 0.2512], ["Si", 0.125, 0.375, 0.2093], ["Si", 0.375, 0.125, 0.2093], ["Si", 0.125, 0.875, 0.2093], ["Si", 0.375, 0.625, 0.2093], ["Si", 0.625, 0.375, 0.2093], ["Si", 0.875, 0.125, 0.2093], ["Si", 0.625, 0.875, 0.2093], ["Si", 0.875, 0.625, 0.2093], ["Si", 0.0, 0.25, 0.1675], ["Si", 0.25, 0.0, 0.1675], ["Si", 0.0, 0.75, 0.1675], ["Si", 0.25, 0.5, 0.1675], ["Si", 0.5, 0.25, 0.1675], ["Si", 0.75, 0.0, 0.1675], ["Si", 0.5, 0.75, 0.1675], ["Si", 0.75, 0.5, 0.1675], ["Si", 0.125, 0.125, 0.1256], ["Si", 0.375, 0.375, 0.1256], ["Si", 0.125, 0.625, 0.1256], ["Si", 0.375, 0.875, 0.1256], ["Si", 0.625, 0.125, 0.1256], ["Si", 0.875, 0.375, 0.1256], ["Si", 0.625, 0.625, 0.1256], ["Si", 0.875, 0.875, 0.1256], ["Si", 0.9944, 0.0031, 0.081], ["Si", 0.2496, 0.2472, 0.0843], ["Si", 0.9974, 0.5032, 0.0863], ["Si", 0.2475, 0.7519, 0.0869], ["Si", 0.5012, 0.0074, 0.0801], ["Si", 0.7478, 0.247, 0.0808], ["Si", 0.5024, 0.5029, 0.0851], ["Si", 0.7483, 0.7572, 0.0814], ["Si", 0.123, 0.3779, 0.047], ["Si", 0.3685, 0.1359, 0.0364], ["Si", 0.1227, 0.866, 0.0434], ["Si", 0.3779, 0.6345, 0.0471], ["Si", 0.6197, 0.3812, 0.0404], ["Si", 0.8672, 0.1213, 0.0342], ["Si", 0.6346, 0.8901, 0.0363], ["Si", 0.8855, 0.6316, 0.0426], ["Si", 0.9803, 0.2846, 0.004], ["Si", 0.2604, 0.9728, 0.0025], ["Si", 0.045, 0.7091, 0.9983], ["Si", 0.2497, 0.5077, 0.0104], ["Si", 0.4545, 0.3073, 0.9982], ["Si", 0.7661, 0.9889, 0.9774], ["Si", 0.4732, 0.7806, 0.0051], ["Si", 0.7739, 0.4924, 0.0045], ["O", 0.3716, 0.8809, 0.9889], ["O", 0.8835, 0.3972, 0.9855], ["O", 0.5165, 0.4881, 0.6539], ["O", 0.1132, 0.7182, 0.721], ["O", 0.865, 0.3795, 0.5755], ["O", 0.1307, 0.4907, 0.5786], ["O", 0.7221, 0.567, 0.9637], ["Ga", 0.1447, 0.6003, 0.4799], ["Ta", 0.0477, 0.9345, 0.925], ["O", 0.4825, 0.1632, 0.5272], ["Ta", 0.9574, 0.3595, 0.9159], ["O", 0.5725, 0.6496, 0.884], ["Ga", 0.058, 0.649, 0.5675], ["O", 0.2257, 0.4888, 0.7534], ["O", 0.9888, 0.5449, 0.7517], ["O", 0.1228, 0.114, 0.4313], ["Ga", 0.7825, 0.5064, 0.5508], ["O", 0.2967, 0.2327, 0.4659], ["O", 0.6867, 0.0988, 0.9536], ["O", 0.4783, 0.5244, 0.7366], ["Ta", 0.6443, 0.6041, 0.7511], ["Ga", 0.7861, 0.8528, 0.7292], ["Ta", 0.4292, 0.4967, 0.5182], ["Ta", 0.7253, 0.9881, 0.6398], ["O", 0.0296, 0.291, 0.869], ["O", 0.5073, 0.2548, 0.7028], ["O", 0.643, 0.932, 0.7457], ["O", 0.6271, 0.6236, 0.4309], ["O", 0.7131, 0.1948, 0.5452], ["O", 0.0956, 0.1896, 0.7895], ["O", 0.0667, 0.2586, 0.6193], ["O", 0.8697, 0.3354, 0.7887], ["O", 0.577, 0.7091, 0.7895], ["O", 0.494, 0.4638, 0.465], ["Ta", 0.5674, 0.0994, 0.733], ["Ta", 0.8633, 0.2097, 0.57], ["Ga", 0.931, 0.1861, 0.772], ["Ta", 0.1465, 0.5504, 0.7089], ["Ga", 0.3758, 0.4434, 0.7738], ["O", 0.8738, 0.059, 0.8017], ["O", 0.1962, 0.9921, 0.5209], ["O", 0.4029, 0.3829, 0.5619], ["O", 0.7942, 0.3201, 0.9141], ["O", 0.4621, 0.7196, 0.6292], ["O", 0.514, 0.1458, 0.8789], ["Ta", 0.201, 0.3382, 0.5895], ["Ta", 0.5566, 0.5112, 0.8501], ["O", 0.9092, 0.9954, 0.9542], ["Ga", 0.314, 0.1347, 0.5108], ["O", 0.6939, 0.1951, 0.7526], ["O", 0.6278, 0.4469, 0.5421], ["O", 0.9709, 0.1513, 0.5321], ["O", 0.1771, 0.9745, 0.7456], ["Ta", 0.9737, 0.6917, 0.8862], ["O", 0.403, 0.5088, 0.8251], ["Ga", 0.2134, 0.8437, 0.5519], ["O", 0.0302, 0.4387, 0.6846], ["O", 0.669, 0.7387, 0.5511], ["O", 0.2858, 0.0864, 0.8142], ["O", 0.2807, 0.5558, 0.6732], ["O", 0.5215, 0.2738, 0.9546], ["O", 0.296, 0.2628, 0.8622], ["O", 0.0398, 0.2648, 0.9561], ["O", 0.6248, 0.0605, 0.6774], ["Ta", 0.637, 0.2206, 0.9148], ["O", 0.5503, 0.3125, 0.8105], ["Ta", 0.8027, 0.9898, 0.8479], ["O", 0.6958, 0.1945, 0.4587], ["O", 0.1364, 0.7148, 0.5209], ["O", 0.1499, 0.602, 0.9862], ["Ta", 0.1555, 0.1778, 0.8473], ["O", 0.6204, 0.9102, 0.6038], ["Ga", 0.0529, 0.2694, 0.6755], ["O", 0.8078, 0.6839, 0.8971], ["O", 0.9334, 0.891, 0.5396], ["Ta", 0.2494, 0.138, 0.7514], ["Ta", 0.9898, 0.7114, 0.7726], ["Ga", 0.5632, 0.2856, 0.5577], ["O", 0.8367, 0.1037, 0.6175], ["O", 0.794, 0.7547, 0.4645], ["O", 0.4498, 0.6486, 0.544], ["O", 0.3924, 0.0645, 0.7284], ["O", 0.3466, 0.2751, 0.7758], ["O", 0.3828, 0.8779, 0.5609], ["Ta", 0.4391, 0.1876, 0.829], ["Ta", 0.6647, 0.7018, 0.9329], ["O", 0.3466, 0.4106, 0.9864], ["O", 0.2195, 0.2266, 0.5491], ["O", 0.75, 0.124, 0.8755], ["O", 0.4845, 0.0197, 0.4643], ["O", 0.1716, 0.6903, 0.436], ["O", 0.1049, 0.055, 0.8826], ["Ga", 0.8973, 0.4113, 0.7346], ["O", 0.8008, 0.6893, 0.7468], ["O", 0.3847, 0.8611, 0.7909], ["O", 0.9514, 0.6741, 0.8285], ["O", 0.1328, 0.7751, 0.5961], ["O", 0.5861, 0.3856, 0.8859], ["O", 0.9668, 0.962, 0.4596], ["O", 0.6036, 0.6888, 0.7005], ["O", 0.9961, 0.7665, 0.9538], ["O", 0.8621, 0.361, 0.4346], ["Ta", 0.4753, 0.3246, 0.6524], ["O", 0.7191, 0.8583, 0.9498], ["O", 0.6667, 0.8972, 0.8362], ["O", 0.8072, 0.8811, 0.6738], ["O", 0.6992, 0.9582, 0.5104], ["O", 0.1755, 0.9865, 0.96], ["O", 0.5738, 0.2508, 0.6139], ["O", 0.9314, 0.8675, 0.7584], ["Ga", 0.5524, 0.8786, 0.7951], ["O", 0.002, 0.5266, 0.9059], ["Ta", 0.4455, 0.6373, 0.6807], ["Ta", 0.7912, 0.8203, 0.5178], ["Ga", 0.0275, 0.0051, 0.5093], ["O", 0.8877, 0.6354, 0.5504], ["O", 0.5146, 0.7114, 0.9625], ["O", 0.1131, 0.7973, 0.8919], ["Ga", 0.609, 0.0947, 0.4923], ["O", 0.5237, 0.0693, 0.7948], ["O", 0.1515, 0.7524, 0.7947], ["O", 0.9322, 0.2438, 0.7164], ["O", 0.2728, 0.509, 0.5007], ["O", 0.6771, 0.5056, 0.8068], ["O", 0.1827, 0.2138, 0.706], ["O", 0.3091, 0.3142, 0.6363], ["O", 0.3616, 0.8557, 0.4291], ["Ga", 0.6991, 0.3417, 0.7822], ["Ta", 0.5109, 0.7813, 0.5774], ["O", 0.3573, 0.755, 0.7134], ["Ta", 0.2577, 0.8268, 0.7564], ["O", 0.0113, 0.5081, 0.4691], ["O", 0.7299, 0.4468, 0.7328], ["O", 0.9121, 0.8924, 0.8791]]}, "definitions": "The barrier for holes is the channel's valence edge less the insulator's, and that for electrons is the insulator's conduction edge less the channel's. By our own rule, the glass's valence edge passes over one filled level for every 20 anions, which in oxides usually puts it 0.2 to 0.7 eV under the highest, and with nitrogen can put it further. Its conduction edge passes over up to as many empty levels that are spread over fewer than ten atoms.", "run_times": ["r²SCAN and HSE06 on the channel's crystal in our DFT code (8 atoms): 26 s on 16 vCPUs (Intel Xeon).", "melt, quench and vibrations of the glass with PET-MAD, 6 runs (105 atoms): 2,636 to 2,889 s each on 4 vCPUs (AMD EPYC).", "r²SCAN relaxation of the glass in our DFT code, 6 runs (105 atoms): 192 to 932 s each on 16 vCPUs (AMD EPYC, Intel Xeon).", "levels of the glass in our DFT code, once with HSE06 and twice with dielectric-dependent PBE0, 6 runs (105 atoms): 303 to 545 s each on 16 vCPUs (AMD EPYC, Intel Xeon).", "melt and quench of the insulator on the channel with PET-MAD, 10 runs (222 atoms): 634 to 1,440 s each on 16 vCPUs (AMD EPYC, Intel Xeon).", "r²SCAN relaxation of the stack in our DFT code, 10 runs (222 atoms): 136 to 588 s each on 16 vCPUs (AMD EPYC, Intel Xeon)."]}